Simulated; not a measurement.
{"formula": "(NH4)2HPO3·H2O", "space_group": "P2_1/c", "property": "Bader charges", "method": {"name": "r²SCAN+rVV10, with Bader's analysis of the density", "program": "our DFT code", "known_error": "In our tests on over 100 crystals, our DFT code's and VASP's mean charges of an element differed by 0.01 e in the median, and by about 0.3 e at most, in perchlorates, where our DFT code's match a calculation with all the electrons."}, "notes": ["Sites are numbered by element in the order of the structure's list, and are given only where an element's atoms differ by 0.05 e or more.", "A Bader charge is not an oxidation state: in a salt it's usually smaller, and in an alloy it also counts how the atoms share the space.", "Our own script averages the atoms' charges, and gives any maximum of the density on a bond between two like atoms of a non-metal or metalloid to those atoms.", "The remaining notes are on the crystal's structure and ground state.", "In a crystal of molecules, the gap in r²SCAN+rVV10 was typically 35 to 45% narrower than by G₀W₀ in our tests."], "values": {"mean_charges_e": {"N": -1.25, "H": 0.43, "P": 3.66, "O": -1.48}, "charges_of_unlike_sites_e": {"H1": 0.51, "H2": 0.51, "H3": 0.51, "H4": 0.52, "H5": 0.51, "H6": -0.61, "H7": 0.52, "H8": 0.63, "H9": 0.51, "H10": 0.52, "H11": 0.63, "O1": -1.54, "O2": -1.54, "O3": -1.28, "O4": -1.54}, "mean_basin_volumes_Å3": {"N": 17.3, "H": 3.2, "P": 3.8, "O": 19.1}}, "structure": {"cell": {"a": 6.231, "b": 8.081, "c": 12.545, "beta": 99.61}, "sites": [["N", "4e", 0.181, 0.1933, 0.351], ["N", "4e", 0.2244, 0.6836, 0.4035], ["H", "4e", 0.044, 0.1213, 0.3245], ["H", "4e", 0.0671, 0.7212, 0.4082], ["H", "4e", 0.1756, 0.199, 0.8058], ["H", "4e", 0.1898, 0.2187, 0.4329], ["H", "4e", 0.2207, 0.5957, 0.3433], ["H", "4e", 0.2402, 0.56, 0.0512], ["H", "4e", 0.2941, 0.6359, 0.4778], ["H", "4e", 0.3152, 0.0726, 0.0999], ["H", "4e", 0.3127, 0.1197, 0.3413], ["H", "4e", 0.3157, 0.7173, 0.8825], ["H", "4e", 0.3976, 0.5617, 0.6859], ["P", "4e", 0.2869, 0.0661, 0.6301], ["O", "4e", 0.1579, 0.0225, 0.7197], ["O", "4e", 0.207, 0.2276, 0.5734], ["O", "4e", 0.3652, 0.5426, 0.6078], ["O", "4e", 0.4676, 0.5633, 0.8317]], "relaxed_in": "r²SCAN+rVV10", "starting_structure": "a calculated one from the Materials Project"}, "ground_state": {"method": "r²SCAN+rVV10", "program": "our DFT code", "energy_above_hull_meV_per_atom": 16, "magnetic_order": "none"}, "notes_on_the_results": {"notes": ["The basins leave out 4% of the cell, where the density is under 0.001 electrons per bohr³."]}, "run_times": {"this_property": ["Our DFT code, r²SCAN+rVV10 single point with Bader charges (72 atoms, 72 k-points): 40 s on 16 vCPUs (AMD EPYC)."]}}